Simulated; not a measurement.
{"material": "amorphous Hf₈₂Lu₁₈ oxide", "nominal_atomic_percent": {"Hf": 28.18, "Lu": 6.19, "O": 65.64}, "how_its_cells_were_made": "The learned potential PET-MAD-S 1.6 cooled 6 melts of about 99 atoms (starting temperature 4100 to 4500 K) at 90 to 99 K/ps, with its pressure corrected to DFT's, to 45% of their starting temperature, and then to 300 K in a few ps. VASP, in r²SCAN+rVV10 without spin, then relaxed each glass's atoms and volume at 0 K. Springs kept the hot anions from pairing. So fast a quench leaves more disorder than a real glass has, and the composition may really crystallise or unmix.", "cell": "Number 4 of 6. One cell's values scatter about the glass's.", "atoms_in_the_cell": {"Hf": 28, "Lu": 6, "O": 65}, "structure": {"method": "A learned potential's quench, last relaxed in r²SCAN+rVV10 by our DFT code.", "cubic_cell_side_angstrom": 10.791, "positions_angstrom": {"Hf": [[3.23, 0.24, 3.9], [5.14, 9.76, 6.86], [1.19, 2.43, 3.02], [8.7, 3.97, 2.14], [5.13, 1.61, 9.36], [7.72, 1.07, 7.41], [0.52, 9.73, 2.66], [6.48, 6.46, 0.91], [10.74, 1.6, 5.72], [8.06, 9.12, 1.97], [9.64, 6.57, 3.6], [1.73, 4.69, 5.26], [0.16, 3.64, 8.35], [4.92, 6.93, 3.85], [2.46, 7.38, 0.92], [8.74, 9.19, 5.45], [3.73, 5.38, 9.02], [6.66, 6.91, 6.55], [7.51, 8.55, 9.27], [1.89, 7.82, 5.59], [4.93, 9.38, 1.23], [2.82, 1.71, 6.83], [10.39, 6.77, 7.59], [8.53, 3.87, 5.84], [5.66, 1.48, 1.84], [5.34, 4.16, 6.47], [3.86, 3.99, 1.9], [2.82, 9.03, 8.99]], "Lu": [[2.06, 1.11, 10.62], [6.94, 4.38, 9.4], [8.81, 1.05, 3.08], [10.48, 9.98, 8.2], [0.86, 4.24, 0.34], [9.76, 6.92, 0.1]], "O": [[3.75, 7.86, 2.3], [8.35, 10.4, 8.73], [7.13, 2.19, 9.2], [8.72, 8.79, 0.07], [4.22, 2.23, 3.02], [3.16, 1.75, 8.83], [2.05, 1.67, 4.76], [5.43, 8.18, 5.36], [5.96, 8.21, 7.96], [7.95, 10.06, 3.83], [4.39, 10.12, 8.78], [5.9, 5.54, 5.05], [7.28, 5.07, 7.29], [1.35, 10.27, 9.48], [1.9, 0.46, 2.18], [8.41, 7.03, 1.94], [5.24, 5.46, 2.34], [10.34, 5.25, 9.49], [7.59, 4.67, 0.7], [0.58, 6.3, 4.5], [7.79, 6.57, 9.88], [1.24, 3.12, 6.76], [9.49, 0.05, 6.41], [1.16, 0.57, 7.06], [1.49, 6.21, 6.9], [4.73, 5.93, 7.39], [10.77, 0.62, 3.92], [3.15, 6.47, 4.73], [8.47, 7.8, 7.48], [0.01, 8.45, 6.43], [8.23, 7.2, 5.06], [10.2, 2.64, 1.97], [9.99, 8.59, 3.75], [3.11, 9.22, 0.28], [6.81, 10.56, 1.33], [3.9, 0.26, 5.79], [2.38, 4.12, 3.4], [0.67, 8.0, 1.46], [4.84, 10.54, 2.9], [8.85, 2.12, 4.91], [9.42, 2.49, 7.36], [9.72, 10.4, 1.75], [5.26, 5.57, 10.33], [0.38, 2.42, 9.91], [6.83, 2.82, 6.25], [8.58, 4.8, 3.96], [10.75, 7.94, 9.15], [4.58, 0.55, 0.29], [2.18, 2.82, 1.2], [0.2, 3.46, 4.55], [2.06, 9.35, 4.16], [3.04, 8.69, 6.98], [5.07, 2.98, 0.56], [6.2, 8.02, 2.43], [3.53, 3.55, 6.01], [2.87, 7.12, 9.66], [2.65, 5.39, 0.91], [7.36, 2.44, 2.39], [5.99, 8.27, 10.71], [7.08, 10.1, 6.31], [9.94, 4.94, 6.84], [5.67, 0.92, 7.54], [2.02, 4.37, 9.16], [5.01, 3.62, 8.52], [10.29, 5.34, 1.74]]}}, "density": {"method": "The volume that VASP's r²SCAN+rVV10 gave after the learned potential's quench.", "known_error": "It was 4% from the measured density (root mean square) in 45 oxide glasses and dense films.", "g_per_cm3": 9.37}, "thermal_conductivity": {"method": "Calculated by the harmonic theory of Allen and Feldman, in r²SCAN+rVV10 without spin, by our plane-wave PAW DFT code. That relaxed the cell's atoms again at its volume, to 0.003 eV/Å, and found its force constants by perturbation theory, at 500 eV and Γ. They were interpolated to 4×4×4 wavevectors, with the long-ranged forces of the Born charges. A mode's diffusivity sums its couplings to the others by the heat flux, and we gave that sum's delta function a Gaussian's standard deviation of 1.1 meV, which is four spacings of the lower half of the modes. The modes have Bose–Einstein statistics, and the structure is frozen at every temperature. Anharmonicity, the long free paths of sound waves, any electrons' heat and a film's interfaces are left out.", "known_error": "It usually reads low, and it failed its check on films. For about 55 bulk oxide glasses at room temperature, it gave a median 0.8 of the measured value, and 0.65 to 1.1 for eight in ten. About a quarter of those were measured as diffusivities, which we multiplied by our own heat capacities. For 19 oxide and nitride films the median was 0.8 too, but that range was 0.5 to 1.6, and it predicted the changes between one laboratory's films no better than assuming none. In–Zn and In–Ga–Zn oxides read 0.45 to 0.75, and no oxide of Hf or Zr could be checked. Other temperatures are nearly unchecked, and the cold values can be much lower still, as Si₃N₄'s was at 100 K.", "at_300_k_w_per_m_k": 0.812, "along_x_y_and_z_at_300_k_w_per_m_k": [0.792, 0.881, 0.763], "by_temperature_w_per_m_k": {"100 K": 0.393, "150 K": 0.546, "200 K": 0.664, "250 K": 0.75, "300 K": 0.812, "400 K": 0.888, "500 K": 0.93, "600 K": 0.955}}, "dielectric_response": {"method": "Perturbation theory in r²SCAN+rVV10 by our DFT code, on a shifted 2×2×2 mesh, with the ions' part from the harmonic modes at Γ. One soft mode can dominate that part in a cell.", "known_error": "These weren't themselves checked against measurements. In 356 oxide cells both constants were a median 2% above those of a method in VASP, whose static constant erred by about 25% against measured oxides. That one was 1.6 to 1.8 times too high for five of nine films with much La or Zr, and only 0.4 to 0.6 of the four highest measured constants, those of Nb₂O₅, SrTa₂O₆, LaLuO₃ and a bismuth borate.", "electronic_dielectric_constant": 4.28, "static_dielectric_constant": 19.8, "mean_born_charges_e": {"Hf": 4.96, "Lu": 3.76, "O": -2.48}}, "run_times": ["r²SCAN+rVV10 relaxation, perturbation theory with a field and Allen–Feldman sums in our DFT code (99 atoms): 977 s on 16 vCPUs (AMD EPYC)."]}